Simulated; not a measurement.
{"formula": "La3RhPt8", "space_group": "R-3m", "property": "optical response and colour of a metal", "method": {"name": "r²SCAN", "program": "dft", "known_error": "In our tests on 21 metals, its reflectance near 633 nm missed the measured one by 4 percentage points in the median, but by 19 to 28 in copper, TiN and AuAl₂, and in an earlier test by 38 in VN."}, "notes": ["The spectrum is that of independent particles, without local fields or spin–orbit coupling. The free electrons' damping isn't calculated, but taken as 0.1 eV. The transitions between bands are smeared by 0.1 eV, and their lifetimes, which would smooth peaks and dips, are left out.", "A reflectance is a flat surface's at normal incidence, and the colour is that of its mirror reflection in daylight. They and ε are means over polarisations. The film is free-standing and has that mean ε, and the sunlight is AM1.5G. The sphere is far smaller than the wavelength, and a value for a range is a mean over photon energy.", "r²SCAN misplaces the f levels of La, so the transitions from or to them are unreliable.", "The lowest plasmon is taken as the first energy at which ε₁ rises through zero with an ε₂ under 2, or under 5 if that zero is sharp."], "structure": {"cell": {"a": 5.44, "c": 26.912}, "sites": [["La", "3a", 0, 0, 0], ["La", "6c", 0, 0, 0.1407], ["Rh", "3b", 0, 0, 0.5], ["Pt", "6c", 0, 0, 0.3325], ["Pt", "18h", 0.1659, 0.8341, 0.249]], "relaxed_in": "r²SCAN", "starting_structure": "a calculated one from the Open Quantum Materials Database"}, "values": {"unscreened_plasma_energy_of_free_electrons_eV": 3.02, "least_unscreened_plasma_energy_over_polarisations_eV": 2.36, "polarisation_of_plasmon_and_onset": "across c", "lowest_plasmon_eV": null, "interband_onset_eV": null, "reflectance_percent": {"450 nm": 56, "550 nm": 59, "633 nm": 62, "650 nm": 62}, "permittivity_at_633_nm": {"ε1": -3.2, "ε2": 24}, "interband_ε2": {"0.5 eV": 77, "0.75 eV": 53, "1 eV": 40, "1.25 eV": 33, "1.5 eV": 37, "2 eV": 23, "3 eV": 16, "5 eV": 8.2}, "plasmonic_quality_−ε1/ε2_at_633_nm": 0.13, "colour_CIELAB": {"L*": 81, "a*": 2, "b*": 3, "C*": 3}, "sunlight_absorbed_by_an_opaque_piece_percent": 39, "daylight_through_a_10_nm_film_percent": 20, "width_of_hyperbolic_range_eV": 0.0, "absorption_of_a_small_sphere_in_water_um2_per_um3": {"400 to 700 nm": 13, "700 to 1350 nm": 4.0}, "mean_interband_ε2_from_800_to_2500_nm": 46}, "ground_state": {"method": "r²SCAN", "program": "dft", "energy_above_hull_meV_per_atom": 11, "magnetic_order": "none"}, "notes_on_the_results": {"notes": ["The free electrons' plasma energy is 3.02 eV (3.3 across c and 2.4 along c). The plasmon is given for light polarised across c, where the crystal conducts best. That polarisation's ε₁ first rises through zero at 1.16 eV, but with an ε₂ of 28 that is too damped to count as a plasmon. That polarisation has no plasmon up to 24 eV.", "For light polarised across c, the ε₂ of the transitions between bands is already over 1 at 0.3 eV, the lowest energy that is looked at, so no onset is given.", "At 633 nm, by axis, ε is 4.0 + 26i across c and −18 + 20i along c. Depending on the polarisation, it reflects 56% across c and 73% along c, a contrast of 18 points by the unrounded values.", "The absorption of a small sphere of it in water has no strong, clear peak between 0.5 and 5 eV, but rises to 62 μm² per μm³ by 5 eV. The sphere's plasmon needs ε₁ near −3.5 and a small ε₂.", "From 1.42 eV to 2.68 eV, ε₁ is negative for one polarisation and positive for another, and that is the widest of several such stretches. But to count as hyperbolic it has to be larger in size than ε₂ in both, and no such range is 0.05 eV wide. Within that stretch it comes nearest at 1.56 eV, where ε is 8.4 + 26i across c and −18 + 55i along c."]}, "run_times": {"this_property": ["r²SCAN single point with independent-particle optics (12 atoms, 256 k-points, 246 bands, k·p interpolation between the k-points): 2.3 min on 4 vCPUs (AMD EPYC)."]}}